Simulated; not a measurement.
{"formula": "NaBF4", "space_group": "Cmcm", "property": "relaxed structure and ground state", "method": {"name": "PBE", "program": "VASP 6.6.1", "in_general": "The crystal is relaxed with density functional theory in VASP, a plane-wave PAW code, using PBE, a GGA functional, with spin. DFT starts from a learned potential's guess (PET-MAD or PET-OMat) where that lies near the starting structure, and from the starting structure too where the guess goes far. A few collinear magnetic orders are tried wherever a moment survives, and the relaxation keeps the starting symmetry unless such an order lowers it. All this is at 0 K, for perfectly ordered crystals, without zero-point energy, spin–orbit coupling, a Hubbard U or long-range dispersion forces. VASP gives the energies, forces and stresses, and our own optimiser moves the atoms and the cell, with the stress corrected for the finite cutoff."}, "values": {"volume_Å3_per_atom": 12.82, "density_g_per_cm3": 2.37, "formation_energy_eV_per_atom": -2.948, "band_gap_eV": 7.76, "least_direct_gap_eV": 7.98, "magnetic_order": "none"}, "structure": {"cell": {"a": 6.978, "b": 6.33, "c": 6.965}, "sites": [["Na", "4c", 0, 0.1562, 0.25], ["B", "4c", 0, 0.6616, 0.25], ["F", "8f", 0, 0.2066, 0.5855], ["F", "8g", 0.1646, 0.5317, 0.25]], "relaxed_in": "PBE", "starting_structure": "a measured one from the Crystallography Open Database", "before_relaxation": {"space_group": "Cmcm", "cell": {"a": 6.837, "b": 6.262, "c": 6.792}, "sites": [["Na", "4c", 0, 0.1552, 0.25], ["B", "4c", 0, 0.6608, 0.25], ["F", "8f", 0, 0.208, 0.5846], ["F", "8g", 0.1644, 0.5312, 0.25]]}}, "measured": ["Measured at an unlisted temperature: a = 6.837 Å, b = 6.262 Å and c = 6.792 Å (Brunton, Acta Crystallographica B, 1968; COD 9007507). The relaxed volume is 5.8% larger. In the measured cell, the relaxed fractional coordinates put every atom within 0.02 Å of its measured place."], "notes_on_the_results": {"notes": ["Relaxed NaBF₄: space group Cmcm, 12 atoms in the primitive cell, 12.82 Å³ per atom, 2.37 g/cm³", "Neighbours: Na has 8 F at 2.36 to 2.64 Å. B has 4 F (2 at 1.41 and 2 at 1.42 Å). F1 has 1 B at 1.42 Å and 2 Na at 2.36 and 2.57 Å. F2 has 1 B at 1.41 Å and 2 Na at 2.47 and 2.64 Å.", "Formation energy: −2.948 eV per atom, from bcc Na (space group Im-3m), α-rhombohedral B (space group R-3m) and F₂ molecules.", "Magnetism: no moments survive from a start with parallel spins.", "Band gap (PBE): 7.76 eV, indirect, from the zone-boundary point k = (1, 0, 0) to Γ. The least direct gap is 7.98 eV, at Γ. Here k is in the reciprocal axes of the conventional cell."]}, "run_times": {"this_calculation": ["VASP, PBE single point, 2 runs (12 atoms): 21 s (32 k-points, spin-polarised, light settings) and 28 s (144 k-points) on 16 vCPUs (AMD EPYC).", "The learned potential PET-OMat, finite-difference Hessian to precondition DFT's relaxation (12 atoms): 9 s on 4 vCPUs (AMD EPYC).", "VASP, PBE relaxation (12 atoms, 32 k-points, 5 steps): 66 s on 16 vCPUs (AMD EPYC).", "VASP, PBE single point with band energies (12 atoms, 72 k-points, bands at 99 k-points): 55 s on 16 vCPUs (AMD EPYC).", "Together these used 46 vCPU-minutes."]}}